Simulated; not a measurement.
{"formula": "Ca2Pt4Ge3Bi", "space_group": "P-4m2", "property": "orbital make-up of the electronic states", "method": {"name": "r²SCAN, with Löwdin's projections of the states", "program": "our DFT code", "known_error": "In our tests on 61 crystals, our DFT code and VASP agreed within 0.05 eV on a centre and 1 point on a share nine times in ten, but another choice of orbitals often changes a share by 10 to 60% of itself, and typically moves a centre by 0.1 eV, or by 0.3 for an early metal's d and 0.7 for a metal's p."}, "notes": ["Our DFT code projects the states on free atoms' orbitals, made orthogonal by Löwdin's method, and our own script averages over energy, so counts and shares are approximate.", "A shell's centre is the mean energy of the middle 80% of its filled states, over all its element's atoms, and its marks are the means around their 10% and 90% points. Its count includes its share of the bonds, so a formally empty shell has one too.", "Energies are from the Fermi level, and states are counted down to −12 eV, or −17 for Ge 4s, Ge 4p, Bi 6s and Bi 6p. A shell may have gaps between its marks, so its centre is a mean and needn't be a level. Weight in a distant band can pull a mark far out, and the centre too.", "Densities of states are of both spins, and are converged to about 5%, except beside narrow peaks and in dips. Those at the Fermi level are averaged over about 0.1 eV, so beside a steep edge they take in its tail.", "The rest of the states lies in shells that aren't named, such as most elements' outer s, or in no orbital, as between the atoms. Most metals' empty p shells aren't projected on, so their neighbours' counts and shares take in part of that weight.", "The empty d shell of Ca is projected on for the shares, and not for the counts.", "The d shell of Ca is wide enough to take in part of the neighbours' states, so its weight at the Fermi level can be too high.", "These states are calculated without spin–orbit coupling, which would split Bi 6p and Pt 5d."], "values": {"filled_shells": {"Pt 5d": {"electrons_per_atom": 9.1, "centre_eV": -3.68, "lower_mark_eV": -5.5, "upper_mark_eV": -1.8}, "Ge 4s": {"electrons_per_atom": 1.6, "centre_eV": -9.11, "lower_mark_eV": -10.9, "upper_mark_eV": -2.6}, "Ge 4p": {"electrons_per_atom": 3.0, "centre_eV": -3.9, "lower_mark_eV": -6.5, "upper_mark_eV": -0.6}, "Bi 6s": {"electrons_per_atom": 1.8, "centre_eV": -11.49, "lower_mark_eV": -13.1, "upper_mark_eV": -3.7}, "Bi 6p": {"electrons_per_atom": 3.3, "centre_eV": -4.05, "lower_mark_eV": -7.9, "upper_mark_eV": -0.7}}, "states_at_the_fermi_level_per_eV_per_atom": 0.45, "mean_states_per_eV_per_atom_in_ranges_from_the_fermi_level": {"−1.5 to 0 eV": 0.43, "−0.3 to 0 eV": 0.43, "0 to 0.3 eV": 0.47, "0 to 1.5 eV": 0.39}, "shares_at_the_fermi_level_percent": {"Ge 4p": 32, "Pt 5d": 30, "Ca 3d": 13, "Bi 6p": 7, "Ge 4s": 5, "Bi 6s": 2, "the rest": 11}, "states_at_the_fermi_level_per_eV_per_atom_of_its_element": {"Ca 3d": 0.3, "Pt 5d": 0.34, "Ge 4s": 0.068, "Ge 4p": 0.47, "Bi 6s": 0.085, "Bi 6p": 0.33}}, "structure": {"cell": {"a": 4.366, "c": 10.634}, "sites": [["Ca", "2g", 0, 0.5, 0.2352], ["Pt", "1a", 0, 0, 0], ["Pt", "1b", 0.5, 0.5, 0], ["Pt", "2g", 0, 0.5, 0.655], ["Ge", "1c", 0.5, 0.5, 0.5], ["Ge", "2g", 0, 0.5, 0.881], ["Bi", "1d", 0, 0, 0.5]], "relaxed_in": "r²SCAN", "starting_structure": "a calculated one from the Alexandria database"}, "ground_state": {"method": "r²SCAN", "program": "our DFT code", "energy_above_hull_meV_per_atom": 88, "magnetic_order": "none"}, "notes_on_the_results": {"notes": ["Within 1.5 eV of the Fermi level the density of states, per eV and atom and averaged over about 0.1 eV, is highest (0.63) at −0.55 eV. It stays above half of that from −1.18 to +1.18 eV. Within 1.5 eV of the Fermi level it is lowest (0.28) at +1.40 eV."]}, "run_times": {"this_property": ["Our DFT code, r²SCAN single point with density of states, 2 runs (10 atoms, 256 k-points, 1,575-point k-mesh for the density of states): 19 to 76 s each on 16 vCPUs.", "Of these, the runs added for the analysis of the shells (methods run: r²SCAN) used 20 vCPU-minutes.", "Of these, the runs added for the analysis of the Fermi level (methods run: r²SCAN) used 5.1 vCPU-minutes.", "A calculation may also rest on runs that weren't added for it."]}}